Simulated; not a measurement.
{"formula": "NaCuCrTe3", "space_group": "P2_1/m", "property": "band gap", "method": {"name": "HSE06, without phonons or spin–orbit coupling", "program": "dft", "known_error": "In our tests HSE06 left no gap in two magnets that are measured to have one of about 1 eV or more."}, "notes": ["The calculation keeps the crystal's symmetry, so it could miss a gap that needs orbitals or charges to order, or atoms to pair.", "The remaining notes are on the crystal's structure and ground state.", "r²SCAN+rVV10 can give a metal moments that are too large, or that the real one lacks, and can choose the wrong order."], "caution": "The crystal's structure or ground state is in some doubt; see the notes after the results.", "structure": {"cell": {"a": 8.466, "b": 3.922, "c": 9.576, "beta": 108.86}, "sites": [["Na", "2e", 0.2072, 0.25, 0.256], ["Cu", "2e", 0.0731, 0.25, 0.588], ["Cr", "2e", 0.6753, 0.25, 0.1572], ["Te", "2e", 0.1104, 0.25, 0.8663], ["Te", "2e", 0.5546, 0.25, 0.8545], ["Te", "2e", 0.7496, 0.25, 0.4591]], "relaxed_in": "r²SCAN+rVV10", "starting_structure": "a calculated one from the Alexandria database"}, "values": {"band_gap_eV": 0.0}, "ground_state": {"method": "r²SCAN+rVV10", "program": "dft", "energy_above_hull_meV_per_atom": 24, "band_gap_eV": 0.0, "band_gap_with_spin_orbit_eV": 0.0, "magnetic_order": "ferromagnetic", "kind_of_order_is_decided_in_this_method": false}, "notes_on_the_results": {"notes": ["Neither spin has a gap at the Fermi level in HSE06.", "The remaining notes are on the crystal's structure and ground state.", "The magnetic order is undecided, since the lowest states are too close to rank with confidence."]}, "run_times": {"this_property": ["HSE06 single point with band energies, 2 runs (12 atoms, 48 k-points, bands at 9 k-points, spin-polarised): 47 to 68 s each on 16 vCPUs (AMD EPYC).", "PBEsol+U single point, 6 runs (12 atoms, 12 k-points, spin-polarised): 10 to 23 s each on 4 vCPUs (Intel Xeon), summing to 1.8 min.", "PBEsol+U search for the lowest filling of the orbitals (12 atoms, 12 k-points, spin-polarised, light settings): 17 s on 4 vCPUs (Intel Xeon).", "Together these used 39 vCPU-minutes."]}}